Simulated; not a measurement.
{"formula": "La4NiGa3", "space_group": "Pmm2", "property": "orbital make-up of the electronic states", "method": {"name": "r²SCAN, with Löwdin's projections of the states", "program": "our DFT code", "known_error": "In our tests on 61 crystals, our DFT code and VASP agreed within 0.05 eV on a centre and 1 point on a share nine times in ten, but another choice of orbitals often changes a share by 10 to 60% of itself, and typically moves a centre by 0.1 eV, or by 0.3 for an early metal's d and 0.7 for a metal's p."}, "notes": ["Our DFT code projects the states on free atoms' orbitals, made orthogonal by Löwdin's method, and our own script averages over energy, so counts and shares are approximate.", "A shell's centre is the mean energy of the middle 80% of its filled states, over all its element's atoms, and its marks are the means around their 10% and 90% points. Its count includes its share of the bonds, so a formally empty shell has one too.", "Energies are from the Fermi level, and states are counted down to −12 eV, or −17 for La 5d, Ga 4s and Ga 4p. A shell may have gaps between its marks, so its centre is a mean and needn't be a level. Weight in a distant band can pull a mark far out, and the centre too.", "Densities of states are of both spins, and are converged to about 5%, except beside narrow peaks and in dips. Those at the Fermi level are averaged over about 0.1 eV, so beside a steep edge they take in its tail.", "The rest of the states lies in shells that aren't named, such as most elements' outer s, or in no orbital, as between the atoms. Most metals' empty p shells aren't projected on, so their neighbours' counts and shares take in part of that weight.", "The d shell of La is wide enough to take in part of the neighbours' states, so its weight in the filled states and at the Fermi level can be too high.", "The f shell of La is empty in the free atom, so its count is mixed in from other states, and its weight in the filled states and at the Fermi level depends much on the projection."], "values": {"filled_shells": {"La 5d": {"electrons_per_atom": 2.1, "centre_eV": -1.46, "lower_mark_eV": -5.0, "upper_mark_eV": -0.2}, "La 4f": {"electrons_per_atom": 0.1, "centre_eV": -1.03, "lower_mark_eV": -3.3, "upper_mark_eV": -0.1}, "Ni 3d": {"electrons_per_atom": 8.8, "centre_eV": -1.78, "lower_mark_eV": -2.3, "upper_mark_eV": -1.0}, "Ga 4s": {"electrons_per_atom": 1.1, "centre_eV": -5.99, "lower_mark_eV": -7.5, "upper_mark_eV": -3.3}, "Ga 4p": {"electrons_per_atom": 2.2, "centre_eV": -1.54, "lower_mark_eV": -4.6, "upper_mark_eV": -0.3}}, "states_at_the_fermi_level_per_eV_per_atom": 0.87, "mean_states_per_eV_per_atom_in_ranges_from_the_fermi_level": {"−1.5 to 0 eV": 0.97, "−0.3 to 0 eV": 1.14, "0 to 0.3 eV": 0.61, "0 to 1.5 eV": 0.88}, "shares_at_the_fermi_level_percent": {"La 5d": 53, "Ga 4p": 26, "Ni 3d": 7, "La 4f": 6, "Ga 4s": 1, "the rest": 7}, "states_at_the_fermi_level_per_eV_per_atom_of_its_element": {"La 5d": 0.91, "La 4f": 0.099, "Ni 3d": 0.48, "Ga 4s": 0.023, "Ga 4p": 0.61}}, "structure": {"cell": {"a": 4.316, "b": 4.599, "c": 10.657}, "sites": [["La", "1a", 0, 0, 0], ["La", "1b", 0, 0.5, 0.4509], ["La", "1c", 0.5, 0, 0.6876], ["La", "1d", 0.5, 0.5, 0.1871], ["Ni", "1a", 0, 0, 0.2681], ["Ga", "1b", 0, 0.5, 0.7618], ["Ga", "1c", 0.5, 0, 0.3818], ["Ga", "1d", 0.5, 0.5, 0.901]], "relaxed_in": "r²SCAN", "starting_structure": "a calculated one from the Alexandria database"}, "ground_state": {"method": "r²SCAN", "program": "our DFT code", "energy_above_hull_meV_per_atom": 40, "magnetic_order": "none"}, "notes_on_the_results": {"notes": ["Within 1.5 eV of the Fermi level the density of states, per eV and atom and averaged over about 0.1 eV, is highest (1.23) at −0.30 eV. It stays above half of that from −2.43 to +0.13 eV, which reaches beyond those 1.5 eV. Within 1.5 eV of the Fermi level it is lowest (0.57) at +0.20 eV."]}, "run_times": {"this_property": ["Our DFT code, r²SCAN single point with density of states (8 atoms, 256 k-points, 1,470-point k-mesh for the density of states): 51 s on 16 vCPUs (AMD EPYC)."]}}